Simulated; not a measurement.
{"formula": "AgIn6Bi2", "space_group": "P2_1/c", "property": "orbital make-up of the electronic states", "method": {"name": "r²SCAN+rVV10, with Löwdin's projections of the states", "program": "our DFT code", "known_error": "In our tests on 61 crystals, our DFT code and VASP agreed within 0.05 eV on a centre and 1 point on a share nine times in ten, but another choice of orbitals often changes a share by 10 to 60% of itself, and typically moves a centre by 0.1 eV, or by 0.3 for an early metal's d and 0.7 for a metal's p."}, "notes": ["Our DFT code projects the states on free atoms' orbitals, made orthogonal by Löwdin's method, and our own script averages over energy, so counts and shares are approximate.", "A shell's centre is the mean energy of the middle 80% of its filled states, over all its element's atoms, and its marks are the means around their 10% and 90% points. Its count includes its share of the bonds, so a formally empty shell has one too.", "Energies are from the Fermi level, and states are counted down to −12 eV, or −17 for In 5s, In 5p, Bi 6s and Bi 6p. A shell may have gaps between its marks, so its centre is a mean and needn't be a level. Weight in a distant band can pull a mark far out, and the centre too.", "Densities of states are of both spins, and are converged to about 5%, except beside narrow peaks and in dips. Those at the Fermi level are averaged over about 0.1 eV, so beside a steep edge they take in its tail.", "The rest of the states lies in shells that aren't named, such as most elements' outer s, or in no orbital, as between the atoms. Most metals' empty p shells aren't projected on, so their neighbours' counts and shares take in part of that weight.", "These states are calculated without spin–orbit coupling, which would split Bi 6p and In 5p."], "structure": {"cell": {"a": 7.96, "b": 9.086, "c": 6.639, "beta": 97.28}, "sites": [["Ag", "2a", 0, 0, 0], ["In", "4e", 0.0162, 0.1973, 0.6427], ["In", "4e", 0.329, 0.5563, 0.7342], ["In", "4e", 0.3819, 0.2493, 0.9994], ["Bi", "4e", 0.2679, 0.5759, 0.2185]], "relaxed_in": "r²SCAN+rVV10", "starting_structure": "a calculated one from the Alexandria database"}, "values": {"filled_shells": {"Ag 4d": {"electrons_per_atom": 9.8, "centre_eV": -5.25, "lower_mark_eV": -6.0, "upper_mark_eV": -4.3}, "In 5s": {"electrons_per_atom": 1.4, "centre_eV": -4.67, "lower_mark_eV": -7.8, "upper_mark_eV": -1.0}, "In 5p": {"electrons_per_atom": 1.7, "centre_eV": -3.56, "lower_mark_eV": null, "upper_mark_eV": -0.6}, "Bi 6s": {"electrons_per_atom": 1.8, "centre_eV": -10.64, "lower_mark_eV": -11.9, "upper_mark_eV": -4.2}, "Bi 6p": {"electrons_per_atom": 3.0, "centre_eV": -2.92, "lower_mark_eV": -6.8, "upper_mark_eV": -0.6}}, "states_at_the_fermi_level_per_eV_per_atom": 0.45, "mean_states_per_eV_per_atom_in_ranges_from_the_fermi_level": {"−1.5 to 0 eV": 0.45, "−0.3 to 0 eV": 0.43, "0 to 0.3 eV": 0.45, "0 to 1.5 eV": 0.44}, "shares_at_the_fermi_level_percent": {"In 5p": 46, "Bi 6p": 25, "In 5s": 20, "Bi 6s": 2, "Ag 4d": 2, "the rest": 4}, "states_at_the_fermi_level_per_eV_per_atom_of_its_element": {"Ag 4d": 0.063, "In 5s": 0.14, "In 5p": 0.31, "Bi 6s": 0.049, "Bi 6p": 0.51}}, "ground_state": {"method": "r²SCAN+rVV10", "program": "our DFT code", "energy_above_hull_meV_per_atom": 80, "magnetic_order": "none"}, "notes_on_the_results": {"notes": ["Part of In 5p lies far down, among the s bands, which pull its lower mark down to −9.3 eV, so that isn't given as a value.", "Within 1.5 eV of the Fermi level the density of states, per eV and atom and averaged over about 0.1 eV, is highest (0.48) at −1.25 eV. Within 1.5 eV of the Fermi level it is lowest (0.42) at −0.15 eV."]}, "run_times": {"this_property": ["Our DFT code, r²SCAN+rVV10 single point with density of states (18 atoms, 120 k-points, 720-point k-mesh for the density of states): 4.1 min on 16 vCPUs (Intel Xeon)."]}}